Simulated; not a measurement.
{"formula": "Ca5Ga2Sb6", "space_group": "Pbam", "property": "point defect", "of": {"defect": "Ge on Sb's site", "site": ["Sb", "4h", 0.0242, 0.4002, 0.5]}, "method": {"name": "r²SCAN+rVV10 supercell at one k-point, searched from several starting structures in PBEsol, corrected for its size, and set against HSE06's band edges", "program": "VASP 6.6.1, with our DFT code for the band edges and the permittivity, and pydefect 0.10.1 for the correction", "known_error": "Twenty-four acceptors' levels were 0.26 eV from measured ones on average, and mostly too deep, and localised holes were up to 0.8 eV too deep; formation energies were 0.5 eV off for Schottky and Frenkel pairs, nearly all in halides, and a like calculation of neutral oxygen vacancies was 0.8 eV off."}, "notes": ["Only the nearest neighbours are listed, so longer bonds may be left out.", "The remaining notes are on the crystal's structure and ground state.", "The ground state's band edges weren't searched for again with spin–orbit coupling, so its gap with that may be too wide. The ground state's two gaps alone don't show whether spin–orbit coupling has inverted the bands."], "caution": "Some of these results are doubtful; see the notes after them.", "structure": {"cell": {"a": 12.056, "b": 13.959, "c": 4.439}, "sites": [["Ca", "2a", 0, 0, 0], ["Ca", "4g", 0.0914, 0.2475, 0], ["Ca", "4g", 0.1726, 0.516, 0], ["Ga", "4h", 0.1704, 0.7113, 0.5], ["Sb", "4g", 0.1624, 0.8219, 0], ["Sb", "4h", 0.0242, 0.4002, 0.5], ["Sb", "4h", 0.1553, 0.0922, 0.5]], "relaxed_in": "r²SCAN+rVV10", "starting_structure": "a calculated one from the Materials Project"}, "values": {"host_band_gap_eV": 0.37, "stable_charges": [0, -1], "further_charges_may_be_stable": true, "transition_levels": [{"charges": "0/-1", "above_valence_band_eV": 0.16, "below_conduction_band_eV": 0.21}], "formation_energy_with_fermi_level_at_valence_band_top_eV": {"+1": 0.44, "0": 0.29, "-1": 0.45}, "formation_energy_with_fermi_level_in_mid_gap_eV": 0.26, "growth_for_these_energies": {"favours_the_defect": "most", "chemical_potentials_from_elements_at_0_K_eV": {"Ge": 0.0, "Sb": -0.34}, "in_equilibrium_with": ["elemental Ge", "solid Ca₁₁GaSb₉ from the Materials Project", "solid CaGa₂Ge₃ (structure by analogy)"]}, "unpaired_electrons": {"0": 1, "-1": 0}}, "ground_state": {"method": "r²SCAN+rVV10", "program": "our DFT code", "energy_above_hull_meV_per_atom": 0, "magnetic_order": "none"}, "notes_on_the_results": {"notes": ["Charges from +1 to −1 were calculated, in a supercell of 78 atoms whose images lie 12.1 Å apart. There, at one mean-value k-point, away from Γ, VASP relaxed ten defect structures with PBEsol, and then, with r²SCAN+rVV10, the best at each charge that the defect held. A relaxation stops, often at its first step in the second functional, once it is predicted to gain under 4 meV more in the first or 8 meV in the second, and that gain is counted. One that runs out of steps may have up to 50 meV left. The size correction (after Kumagai and Oba) uses a static permittivity of 17 to 21 by axis, from our DFT code's perturbation theory with r²SCAN. That functional gives this crystal a direct gap of only 0.14 eV, so the permittivity is a rough one, from a coarse k-mesh that avoids the points of high symmetry. Of three sites it is on the one that is lowest at a charge of −1, by 0.30 and 0.57 eV in PBEsol. Its other charges were started only there, and on another site its levels may differ.", "Aligned by the mean electrostatic potential, HSE06's valence-band top lies 0.13 eV below r²SCAN+rVV10's, and its conduction-band bottom 0.14 eV above r²SCAN+rVV10's, whose gap is 0.09 eV with the supercell's settings. These values leave out spin–orbit coupling, which narrows the ground state's gap by 0.04 eV. Unless it is said below, a deep level stays put while those edges move, so its depth changes by that edge's shift.", "At the level (0/−1) the hole is localised on and around one Ge (one with 1 Ga and 1 Sb neighbours), though it is at the point of spreading. Its energy is taken from the orbital that it empties, in the distorted cell with that orbital filled, since r²SCAN would spread it out, and moves with the valence-band top from r²SCAN to HSE06. In our tests holes that spread this far over their neighbours came out 0.2 to 0.3 eV too deep in a cell of the usual size. So this acceptor may really be shallow. It isn't known whether the defect can turn positive, since no starting structure put a second hole into the first one's distortion.", "At a charge of −1, it has 1 Ga at 2.60 Å, 1 Sb at 2.73 Å and 4 Ca at 3.05 to 3.16 Å, where Sb had 1 Ga at 2.82 Å, 1 Sb at 2.85 Å and 4 Ca at 3.18 to 3.28 Å. At a charge of 0 the defect has the localised hole. 23% of its orbital is on one Ge, with 23% in all on three Sb, up to 4.4 Å away. The Ge's bond to Ga, of 2.60 Å, hardly changes, and its bond to Sb, of 2.73 Å, shortens by 0.05 Å. Farther out, six Ca at 3.05 to 3.41 Å move most, by 0.06 Å.", "The following capture's numbers are only for information, and aren't settled, since the carrier is loosely trapped, and in GaN such a one's emission came out 0.8 eV too low. At a charge of 0 the defect can capture an electron from the conduction-band bottom, which frees 0.21 eV. The atoms then move, by 1.6 amu^½ Å in mass-weighted distance, and give 0.14 eV to phonons, so the emission peaks at 0.07 eV. Of that relaxation, 0.04 eV is the correction for the cell's size, mostly for the ions' polarisation beyond it. The motion and its forces are only those within the cell. By the forces that set off that motion, the phonons' mean energy is 23 meV, and so the Huang–Rhys factor is 6.1. That makes the band 0.13 eV wide at half its height in the cold, and 0.21 eV at 300 K. The two states' parabolas cross 0.01 eV up, which is the classical barrier to capture without light. Any error in HSE06's gap passes into these energies.", "Whether the perfect crystal traps a hole as deeply isn't known.", "The remaining notes are on the crystal's structure and ground state.", "In r²SCAN+rVV10, a gap as narrow as this crystal's is often half the real one, or less."]}, "run_times": {"this_property": ["Our DFT code, r²SCAN single point (26 atoms, 12 k-points): 32 s on 4 vCPUs (AMD EPYC).", "Our DFT code, r²SCAN single point (26 atoms, 81 k-points): 24 s on 16 vCPUs (AMD EPYC).", "Our DFT code, r²SCAN single point with band energies, 4 runs (26 atoms, 40 k-points): from 21 s (bands at 7 k-points) to 43 s (bands at 71 k-points) on 16 vCPUs (AMD EPYC), summing to 1.8 min.", "Our DFT code, HSE06 single point with band energies, 3 runs (26 atoms, 12 k-points): from 6.2 min (bands at 3 k-points) to 8.9 min (bands at 6 k-points) on 32 vCPUs (AMD EPYC), summing to 22 min.", "Our DFT code, r²SCAN single point with band energies (26 atoms, 32 k-points, bands at 4 k-points): 18 s on 16 vCPUs (AMD EPYC).", "Our DFT code, r²SCAN DFPT permittivity and Born charges with their ground state (26 atoms, 12 k-points): 11 min on 16 vCPUs (AMD EPYC).", "Our DFT code, r²SCAN DFPT Γ-point phonons with their ground state (26 atoms, 12 k-points): 43 min on 16 vCPUs (AMD EPYC).", "pydefect, finite-size charge corrections, 16 runs: 2 to 4 s each on 4 vCPUs (AMD EPYC), summing to 42 s.", "Its runs, timed or not, include those on the perfect crystal, and any on an element, but not those behind its hull of competing phases."]}}